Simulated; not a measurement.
{"title": "Later ligand exchange, on amorphous SiO₂ with 4.1 OH per nm²: first Al(iBu)₃ binds at O–H and loses iBu as isobutane; and in this step the grafted group loses iBu as isobutane to another O–H", "sort": "later ligand exchange", "process": "Steps of this sort occur in a precursor's half-cycle of atomic layer deposition. These molecules and this surface are one of many combinations that were calculated for comparison, and need not be a working process.", "equation": "O–H* + O–Al(iBu)₂* → (O)₂Al(iBu)* + isobutane", "notation": "A star marks what is bound to the surface. The atoms before a grafted atom count the surface's hydrogens that its ligands have taken, and it may be bonded to more. iBu is isobutyl.", "surface": "amorphous SiO₂ with 4.1 OH per nm², carrying the product of O–H* + Al(iBu)₃ → O–Al(iBu)₂* + isobutane. Its Al atom is bonded to one O and one OH of the face's own", "molecules": ["Al(iBu)₃, triisobutylaluminium (TIBA)", "isobutane"], "series": [{"series": "on several surfaces: first Al(iBu)₃ binds at X–H and loses iBu as isobutane; and in this step the grafted group loses iBu as isobutane to another X–H", "what_changes": "the surface", "here": "amorphous SiO₂ with 4.1 OH per nm²"}, {"series": "on amorphous SiO₂ with 4.1 OH per nm²: first AlL₃ binds at O–H and loses L as HL; and in this step the grafted group loses L as HL to another O–H", "what_changes": "the ligand L", "here": "iBu"}], "method": {"slab": "The slab was cut from a glass that the learned potential PET-MAD-S 1.6 quenched from the melt, and that r²SCAN+rVV10 relaxed to zero stress. Its lower part is held, and the cut bonds there are capped with H or OH. That potential chose which silanols to condense, and annealed the top, and r²SCAN+rVV10 then chose among several forms. This is one patch of 1.5 nm² of one glass, whose sites differ from each other and from other patches'. It has strained small rings, and hollows about 5 Å deep. The first exchange was kept to silanols with another Si's within 3.2 Å, so that a second is in reach. For this record DFT relaxed all but the 34 held atoms of the slab's 127 (AlSi₂₉C₈H₂₉O₆₀), in a periodic cell of 12.05 by 12.04 Å at 91° (1.45 nm²) that is 27.5 Å high. Any DFT that went into making the slab beforehand, as for its lattice constants, was done in our DFT code, another plane-wave PAW code.", "dft": "Plane-wave PAW DFT in VASP 6.6.1, with a cutoff of 500 eV, the Γ point alone, Gaussian smearing of 0.01 eV and a dipole correction. Each gas is one molecule in a box, at the same cutoff. The PAW datasets are VASP's Al, C_GW_new, H_GW, O_GW_new and Si, whose projectors are applied in real space on slabs. Structures were converged on r²SCAN+rVV10's own forces, to 0.03 eV/Å unless a doubt says otherwise, by our optimiser, in which a learned potential only chooses the next point. Each energy is then a single point from a fresh start, with its total moment held at a whole number. Where a closed shell on a slab had orbitals that polarise easily, or a narrow gap, a start with opposed moments was tried too, and a triplet if that won, if the gap was narrow or, in r²SCAN+rVV10, if one atom had filled and empty levels close together. A molecule with a small gap was tried at other total moments. Other methods began from r²SCAN+rVV10's moments, and on a slab kept an open shell's total. The lowest state is given, and that search can miss a lower one. The values in HSE06-D3(BJ), rev-vdW-DF2 and RPBE are such single points on r²SCAN+rVV10's structures, and not those methods' own minima or saddles. RPBE has no dispersion term, so can put a state that dispersion binds, as it does a large adsorbed molecule, far too high. Short launches in RPBE start each run, seed its spins, and print the charges of r²SCAN+rVV10's orbitals, which they then hold still. Their energies and forces, of which VASP can warn, aren't used.", "search": "Paths were searched with the potential PET-MAD (PET-MAD-S 1.6, learned from r²SCAN without spin), with D3(BJ) added. From 8 choices of reacting atoms it relaxed 328 poses with the bonds half made, tried to climb from 48 of them to saddles, and drove the bonds from 30 other starts, and found 75 paths, repeats included. The choices were of these sorts: at an OH bonded to one Al and one Si, with that group's own hydrogen; at an OH bonded to one Si, with that group's own hydrogen; at an OH bonded to one Al and one Si, with the proton of a neighbour, an OH bonded to one Si. A second learned potential made 192 further searches for saddles. The path that is given began as the second potential's proposal. 8 of the lowest paths were then tried in DFT. The record gives one that runs downhill from the gas if there is one, and otherwise the lowest, preferring those without side reactions. Each saddle has a negative curvature in DFT, and was followed down on both sides. A lower path, or another reaction altogether, may exist.", "clusters": "A value “on a cluster” is the slab's in HSE06-D3(BJ), plus the named method's less HSE06-D3(BJ)'s on C5H17AlO3Si, which is cut from each structure around the reacting atoms, with H on its 4 cut bonds. A gas is its own cluster. Those runs are PySCF's, all-electron and scalar-relativistic (X2C), with density fitting and no counterpoise correction. The functionals are in x2c-TZVPPall with added diffuse functions, and the VV10 and rVV10 terms are evaluated on densities that were converged without them. CCSD(T) is on restricted Hartree–Fock orbitals in x2c-TZVPPall, with a frozen core, and without the empty natural orbitals that MP2 and HSE06 hardly fill. MP2 adds those orbitals and the step to x2c-QZVPPall with diffuse functions, without extrapolating. Whatever the cluster leaves out, such as most of a molecule's binding by dispersion, stays the hybrid's. As a test of the cut, the change from r²SCAN+rVV10 to HSE06-D3(BJ) in the barrier differs by 0.03 eV between cluster and slab, or 6% of that value. In six other cases, ωB97M-V's values on a cluster lay a mean 0.07 eV (6%) from its values on the whole slab in our DFT code, mostly binding more, and 0.19 eV (25%) for one adsorption.", "zero_point_terms": "They are harmonic, from the vibrations of 15 atoms at and around the reacting bonds, with all the others held. Each is for r²SCAN+rVV10's own states, and needn't suit a method whose value is between others. None is given for a value whose free molecule isn't wholly among those atoms. DFT's are from central differences of 0.03 Å, which soften the turning of an X–H, so that a free H₂'s or HF's reads up to about 200i cm⁻¹. "}, "known_errors": ["This sort of step missed our check against measurements. Against 4 measured apparent activation energies, of silanes with silica's OH and of water with Al–CH₃, with zero-point terms added, r²SCAN+rVV10 was off by 0.27 eV on average (31% of their mean size), and too low in 2. On the same structures the error was 0.26 eV (30%) in HSE06-D3(BJ), 0.28 eV (33%) in rev-vdW-DF2, 0.48 eV (56%) in RPBE. Of 5 differences over 0.3 eV between those cases, r²SCAN+rVV10 had the right sign in 3, and was off by 0.45 eV (55%) on average. One reference was measured in supercritical CO₂, and one is our slope through two measured rates. No barrier of a metal precursor, or on a nitride, was checked. As a rough test of energies, one molecule's ligand exchanges in r²SCAN+rVV10 released this share of a whole cycle's measured heat, which includes the film's condensation: 72% for Al₂O₃. These checks, and any counts of repeated searches, are from calculations in our DFT code, another code. On our DFT code's structures for 81 cases, VASP's barriers and energies differed from that code's by a mean 0.016 eV in r²SCAN+rVV10 (1.4% of their mean size), by 0.009 eV or less in HSE06-D3(BJ) and RPBE (under 1%), and by 0.031 eV in rev-vdW-DF2 (3%). In the 38 quickest of 64 cases that were repeated whole, r²SCAN+rVV10's values differed by a median 0.013 eV (1%). But three of those searches ended with another path or site, and had values up to fourfold, or 1.5 eV, apart.", "In 97 random steps of this kind, searched with one potential, a second search with twice the tries found a path more than 0.1 eV lower, or one with no barrier, in 16, where barriers averaged 0.9 eV. Three slower ones hadn't ended, and neither search can find a mechanism that wasn't among its routes.", "In our DFT code, a finer k-mesh moved barriers and reaction energies by under 0.01 eV on average (under 1%), and by 0.17 eV at most.", "Energies are electronic ones, extrapolated to no smearing, with no zero-point, thermal or entropy terms and no spin–orbit coupling. They hold for this slab and coverage, and the slab's size wasn't varied for this case."], "doubts": ["Some of these results are doubtful; see the notes after them."], "reacting_bonds": {"site_and_mechanism": "at an OH bonded to one Al and one Si, with the proton of a neighbour, an OH bonded to one Si", "bonds_to_form": ["H95–C118"], "bonds_to_break": ["O94–H95", "Al101–C118"], "pairs_that_the_search_drew_together": ["H97–O94"], "bonds_free_to_break_or_stay": ["O96–H97"]}, "outcome": "One saddle was found on the path. The path's largest rise is from the path's end to the products apart.", "values": [{"quantity": "barrier", "definition": "The energy of the saddle less that of the surface before the step. The path itself starts 0.43 eV above the latter, and no barrier between those two was calculated.", "eV": {"r²SCAN+rVV10": 0.46, "CCSD(T) on a cluster": 0.63, "HSE06-D3(BJ)": 0.56, "rev-vdW-DF2": 0.47, "RPBE": 0.76, "ωB97M-V on a cluster": 0.61}, "agreement": "The slab's 3 methods with dispersion span 0.10 eV, or 22% of r²SCAN+rVV10's value.", "zero_point_term_to_add_eV": {"r²SCAN+rVV10": -0.07}}, {"quantity": "reverse barrier", "definition": "The energy of the saddle less that of the path's end.", "eV": {"r²SCAN+rVV10": 1.58, "CCSD(T) on a cluster": 1.73, "HSE06-D3(BJ)": 1.61, "rev-vdW-DF2": 1.54, "RPBE": 1.69, "ωB97M-V on a cluster": 1.69}, "agreement": "The slab's 3 methods with dispersion span 0.07 eV, or 4% of r²SCAN+rVV10's value.", "zero_point_term_to_add_eV": {"r²SCAN+rVV10": -0.09}}, {"quantity": "largest rise", "definition": "Each method's own largest rise from one state to a later one, between the reactants and the products, among the states that it calculated. In r²SCAN+rVV10 it's from the path's end to the products apart.", "eV": {"r²SCAN+rVV10": 0.66, "CCSD(T) on a cluster": 0.64, "HSE06-D3(BJ)": 0.69, "rev-vdW-DF2": 0.58, "RPBE": 0.76, "ωB97M-V on a cluster": 0.68}, "agreement": "The slab's 3 methods with dispersion span 0.11 eV, or 17% of r²SCAN+rVV10's value."}, {"quantity": "reaction energy", "definition": "The energy of the products apart less that of the surface before the step. It's negative where the step releases energy. The surface after was relaxed from this path's end, and may not be in its lowest form.", "eV": {"r²SCAN+rVV10": -0.46, "CCSD(T) on a cluster": -0.45, "HSE06-D3(BJ)": -0.37, "rev-vdW-DF2": -0.49, "RPBE": -1.4, "ωB97M-V on a cluster": -0.4}, "agreement": "The slab's 3 methods with dispersion agree on the sign, and span 0.12 eV, or 26% of r²SCAN+rVV10's value. RPBE, without dispersion, has the same sign as r²SCAN+rVV10."}, {"quantity": "reaction energy to the lowest product found", "definition": "The same equation's energy, to the lowest product of a separate search over sites and conformers, which a learned potential proposed and DFT relaxed. No path to that product was calculated. This case's series take this value. Its route or site, before it relaxed: at an OH bonded to one Al and one Si, with that group's own hydrogen. In it O96 is bonded to Si72 and Al101; Al101 is bonded to O98, O96 and C118. It's the lower of the two in r²SCAN+rVV10, but in RPBE the product of the plain reaction energy lies lower.", "eV": {"r²SCAN+rVV10": -0.7, "HSE06-D3(BJ)": -0.67, "rev-vdW-DF2": -0.75, "RPBE": -1.11}, "agreement": "The slab's 3 methods with dispersion agree on the sign, and span 0.08 eV, or 11% of r²SCAN+rVV10's value. RPBE, without dispersion, has the same sign as r²SCAN+rVV10."}, {"quantity": "reaction energy before anything leaves", "definition": "The energy of the path's end less that of the surface before the step.", "eV": {"r²SCAN+rVV10": -1.12, "CCSD(T) on a cluster": -1.1, "HSE06-D3(BJ)": -1.05, "rev-vdW-DF2": -1.07, "RPBE": -0.92, "ωB97M-V on a cluster": -1.08}, "agreement": "The slab's 3 methods with dispersion agree on the sign, and span 0.07 eV, or 6% of r²SCAN+rVV10's value. RPBE, without dispersion, has the same sign as r²SCAN+rVV10.", "zero_point_term_to_add_eV": {"r²SCAN+rVV10": 0.01}}, {"quantity": "desorption energy of what leaves", "definition": "The energy of the products apart less that of the path's end. It includes the surface's relaxation afterwards, and no barrier to it was searched for.", "eV": {"r²SCAN+rVV10": 0.66, "CCSD(T) on a cluster": 0.64, "HSE06-D3(BJ)": 0.69, "rev-vdW-DF2": 0.58, "RPBE": -0.48, "ωB97M-V on a cluster": 0.68}, "agreement": "The slab's 3 methods with dispersion agree on the sign, and span 0.11 eV, or 17% of r²SCAN+rVV10's value. RPBE, without dispersion, has the opposite sign to r²SCAN+rVV10."}], "rate_constants": {"about": "log₁₀ of rates in s⁻¹ over one saddle at one site, by harmonic transition-state theory. Each takes its method's energies, and r²SCAN+rVV10's quantum vibrations of the atoms that the zero-point terms cover, with those under 50 cm⁻¹ raised to that. The spread is that of the methods with dispersion. It isn't the whole error, since tunnelling, other paths, anharmonic motion and the other atoms' entropy are left out. None is given where a barrier is too low for the theory, or from a molecule that the method binds by under 3kT. They haven't been checked against measurements, and aren't rates of growth or etching.", "tables": [{"of": "From the surface before the step over the saddle. Another stretch of the step rises by more than this barrier, so the whole step can be slower.", "rates": [{"celsius": 100, "log10_per_second": {"r²SCAN+rVV10": 7.2, "CCSD(T) on a cluster": 5.0, "HSE06-D3(BJ)": 5.9, "rev-vdW-DF2": 7.1, "RPBE": 3.2, "ωB97M-V on a cluster": 5.3}, "spread_in_decades": 2.2}, {"celsius": 200, "log10_per_second": {"r²SCAN+rVV10": 8.4, "CCSD(T) on a cluster": 6.6, "HSE06-D3(BJ)": 7.3, "rev-vdW-DF2": 8.3, "RPBE": 5.2, "ωB97M-V on a cluster": 6.8}, "spread_in_decades": 1.8}, {"celsius": 300, "log10_per_second": {"r²SCAN+rVV10": 9.1, "CCSD(T) on a cluster": 7.6, "HSE06-D3(BJ)": 8.3, "rev-vdW-DF2": 9.0, "RPBE": 6.5, "ωB97M-V on a cluster": 7.8}, "spread_in_decades": 1.5}, {"celsius": 400, "log10_per_second": {"r²SCAN+rVV10": 9.6, "CCSD(T) on a cluster": 8.3, "HSE06-D3(BJ)": 8.9, "rev-vdW-DF2": 9.5, "RPBE": 7.4, "ωB97M-V on a cluster": 8.5}, "spread_in_decades": 1.3}]}, {"of": "Backwards from the path's end over the saddle. The molecule can desorb instead, so this doesn't rank gases by how readily they react.", "rates": [{"celsius": 100, "log10_per_second": {"r²SCAN+rVV10": -8.0, "CCSD(T) on a cluster": -10.0, "HSE06-D3(BJ)": -8.4, "rev-vdW-DF2": -7.5, "RPBE": null, "ωB97M-V on a cluster": -9.4}, "spread_in_decades": 2.5}, {"celsius": 200, "log10_per_second": {"r²SCAN+rVV10": -3.8, "CCSD(T) on a cluster": -5.3, "HSE06-D3(BJ)": -4.1, "rev-vdW-DF2": -3.3, "RPBE": null, "ωB97M-V on a cluster": -4.9}, "spread_in_decades": 2.0}, {"celsius": 300, "log10_per_second": {"r²SCAN+rVV10": -1.0, "CCSD(T) on a cluster": -2.3, "HSE06-D3(BJ)": -1.2, "rev-vdW-DF2": -0.6, "RPBE": null, "ωB97M-V on a cluster": -1.9}, "spread_in_decades": 1.7}, {"celsius": 400, "log10_per_second": {"r²SCAN+rVV10": 0.9, "CCSD(T) on a cluster": -0.1, "HSE06-D3(BJ)": 0.7, "rev-vdW-DF2": 1.3, "RPBE": null, "ωB97M-V on a cluster": 0.2}, "spread_in_decades": 1.4}]}]}, "notes": ["The first search's path had its top at +0.56 eV from the surface before the step in r²SCAN+rVV10, and a saddle at which none of the step's bonds was clearly changing. So the search was repeated from another seed. This record gives the second path. The first's last energy is -0.47 eV.", "HSE06-D3(BJ)'s exact exchange is on VASP's coarser grid (PRECFOCK = Fast). "], "states": {"about": "All of these are r²SCAN+rVV10's, unless a key names another method. An atom's number is its place in the cell, and a bonded neighbour is any atom within about 1.3 times the sum of the covalent radii, which at a saddle can be a mere contact. Energies count from the surface before the step, with any arriving gas far away. An imaginary wavenumber is from DFT's curvature along a direction that the optimiser's model gave, so its size is roughly a lower limit. Stiff vibrations are the harmonic ones above 1300 cm⁻¹, of the atoms around the reacting bonds alone. A slab's gap and edges are those of the whole thin slab at its k-points, surface states and underside included, so they aren't the material's own. Where a molecule has no bound empty level, its LUMO is a state of its box. The dipole is the whole cell's, and is positive where its positive end is on top. Bader's charges are from VASP's smooth valence density, in basins that critic2 found, and in tests lay up to 0.23 e from those of our DFT code (about 6% of Si's, and 10% of H's). ", "in_order": [{"state": "the surface before the step", "is": "a minimum", "energy_eV": 0.0, "lengths_Å": {"H95–C118": 4.86, "O94–H95": 0.98, "Al101–C118": 1.97, "H97–O94": 3.3, "O96–H97": 0.99}, "bonded_neighbours_Å": {"O94": "H95 0.98, Si72 1.59", "H95": "O94 0.98", "O96": "H97 0.99, Si72 1.65, Al101 1.93", "H97": "O96 0.99", "Al101": "O98 1.76, O96 1.93, C118 1.97, C105 1.97", "C118": "H126 1.10, H127 1.10, C116 1.54, Al101 1.97"}, "bader_charges_e": {"O94": -1.52, "H95": 0.73, "O96": -1.56, "H97": 0.71, "Al101": 2.36, "C118": -0.63}, "gap_eV": {"r²SCAN+rVV10": 3.61, "HSE06-D3(BJ)": 4.45}, "band_edges_from_the_vacuum_eV": {"r²SCAN+rVV10": {"highest_filled": -5.75, "lowest_empty": -2.14}, "HSE06-D3(BJ)": {"highest_filled": -6.36, "lowest_empty": -1.91}}, "dipole_e_Å": -0.68}, {"state": "the path's start", "is": "a minimum", "energy_eV": 0.43, "lengths_Å": {"H95–C118": 2.5, "O94–H95": 0.98, "Al101–C118": 2.0, "H97–O94": 1.03, "O96–H97": 3.63}}, {"state": "the saddle", "is": "a saddle", "energy_eV": 0.46, "lengths_Å": {"H95–C118": 1.79, "O94–H95": 1.05, "Al101–C118": 2.05, "H97–O94": 0.99, "O96–H97": 3.54}, "angles_deg": {"O94–H95–C118": 167, "Al101–C118–H95": 83}, "bonded_neighbours_Å": {"O94": "H97 0.99, H95 1.05, Si72 1.73", "H95": "O94 1.05", "O96": "Si72 1.56, Al101 1.80", "H97": "O94 0.99", "Al101": "O98 1.75, O96 1.80, C105 1.97, C118 2.05", "C118": "H127 1.11, H126 1.11, C116 1.54, Al101 2.05"}, "bader_charges_e": {"O94": -1.5, "H95": 0.68, "O96": -1.62, "H97": 0.74, "Al101": 2.39, "C118": -0.69}, "gap_eV": {"r²SCAN+rVV10": 4.03, "HSE06-D3(BJ)": 4.86}, "dipole_e_Å": -0.58}, {"state": "the path's end", "is": "a minimum", "energy_eV": -1.12, "lengths_Å": {"H95–C118": 1.11, "O94–H95": 2.55, "Al101–C118": 2.64, "H97–O94": 0.97, "O96–H97": 3.5}, "bonded_neighbours_Å": {"O94": "H97 0.97, Si72 1.61", "H95": "C118 1.11", "O96": "Si72 1.60, Al101 1.71", "H97": "O94 0.97", "Al101": "O98 1.70, O96 1.71, C105 1.94", "C118": "H126 1.10, H127 1.10, H95 1.11, C116 1.53"}, "bader_charges_e": {"O94": -1.52, "H95": -0.12, "O96": -1.63, "H97": 0.71, "Al101": 2.39, "C118": -0.03}, "gap_eV": {"r²SCAN+rVV10": 5.44, "HSE06-D3(BJ)": 6.34}, "dipole_e_Å": -0.16}, {"state": "the surface after the step", "is": "a minimum", "lengths_Å": {"H97–O94": 0.97, "O96–H97": 3.5}, "stiff_vibrations_per_cm": [1425, 3012, 3071, 3595], "bonded_neighbours_Å": {"O94": "H97 0.97, Si72 1.61", "O96": "Si72 1.61, Al101 1.70", "H97": "O94 0.97", "Al101": "O98 1.69, O96 1.70, C105 1.93"}, "bader_charges_e": {"O94": -1.52, "O96": -1.63, "H97": 0.71, "Al101": 2.37}, "gap_eV": {"r²SCAN+rVV10": 5.69, "HSE06-D3(BJ)": 6.53}, "band_edges_from_the_vacuum_eV": {"r²SCAN+rVV10": {"highest_filled": -7.19, "lowest_empty": -1.5}, "HSE06-D3(BJ)": {"highest_filled": -7.85, "lowest_empty": -1.32}}, "dipole_e_Å": -0.09}, {"state": "the leaving gas", "is": "a molecule of C₄H₁₀", "lengths_Å": {"H95–C118": 1.09}, "stiff_vibrations_per_cm": [1330, 1392, 1484, 1487, 2991, 3008, 3079, 3092], "bonded_neighbours_Å": {"H95": "C118 1.09", "C118": "H127 1.09, H95 1.09, H126 1.10, C116 1.52"}, "bader_charges_e": {"H95": 0.01, "C118": 0.03}, "homo_lumo_gap_eV": {"r²SCAN+rVV10": 7.72, "HSE06-D3(BJ)": 8.11}}]}, "structures": {"about": "Positions in Å of the reacting groups and the atoms that hold them, with the vacuum along +z. The slab is periodic in its plane, so two bonded atoms may be printed a cell apart. The minima and saddles are r²SCAN+rVV10's.", "the path's start": "Si72 8.35 6.42 14.68; O94 7.20 7.60 15.29; H95 6.45 7.22 15.80; O96 8.32 5.22 15.67; H97 7.12 8.60 15.08; O98 7.29 2.75 16.21; Al101 7.29 4.37 16.89; C105 8.22 4.42 18.64; C115 3.01 4.91 16.20; C116 4.47 4.63 15.83; C117 4.78 5.16 14.44; C118 5.46 5.18 16.87; H119 2.32 4.48 15.47; H120 2.77 4.50 17.19; H121 2.83 5.99 16.24; H122 4.59 3.54 15.80; H123 4.11 4.74 13.68; H124 4.64 6.25 14.41; H125 5.80 4.93 14.14; H126 5.38 6.30 16.84; H127 5.07 4.98 17.88", "the saddle": "Si72 8.40 6.29 14.64; O94 7.18 7.25 15.40; H95 6.53 6.65 15.98; O96 8.47 5.01 15.53; H97 6.96 8.20 15.22; O98 7.16 2.74 16.22; Al101 7.38 4.37 16.80; C105 8.22 4.46 18.58; C115 3.10 4.99 16.23; C116 4.54 4.75 15.77; C117 4.74 5.28 14.35; C118 5.57 5.35 16.74; H119 2.38 4.53 15.55; H120 2.93 4.58 17.23; H121 2.89 6.06 16.27; H122 4.70 3.66 15.74; H123 4.02 4.85 13.66; H124 4.60 6.37 14.33; H125 5.74 5.05 13.97; H126 5.29 6.41 16.90; H127 5.34 4.98 17.76", "the path's end": "Si72 8.25 6.46 14.72; O94 7.10 7.40 15.36; H95 5.95 5.33 16.31; O96 8.36 5.14 15.62; H97 7.04 8.35 15.14; O98 7.32 2.65 16.24; Al101 7.59 4.22 16.84; C105 7.98 4.51 18.72; C115 2.94 3.74 15.71; C116 4.41 4.06 15.42; C117 4.58 4.89 14.15; C118 5.03 4.80 16.61; H119 2.51 3.15 14.90; H120 2.84 3.17 16.64; H121 2.35 4.66 15.82; H122 4.93 3.11 15.29; H123 4.15 4.37 13.29; H124 4.08 5.86 14.24; H125 5.63 5.06 13.93; H126 4.40 5.63 16.96; H127 5.18 4.14 17.48"}, "notes_on_the_results": {"doubts": ["The path's start lies 0.43 eV above the surface before the step. No path up to it was converged, so a higher saddle may lie there.", "The path starts where O96–H97 parted already. No path up to there was converged, so a higher saddle may come first."]}, "run_times": ["search for the lowest product with the learned potential PET-MAD and D3(BJ), 2 runs (127 to 141 atoms): 807 to 1,043 s each on 16 vCPUs (AMD EPYC, Intel Xeon).", "first guesses at the step's saddles with the learned potential PET-MAD and D3(BJ), 3 runs (127 to 141 atoms): 415 to 1,143 s each on 16 vCPUs (AMD EPYC, Intel Xeon).", "relaxations with a learned potential, and not DFT, 2 runs (113 to 127 atoms): 17 to 78 s each on one shared H100.", "checks of the proposed structures with the learned potential PET-MAD and D3(BJ), 4 runs (127 to 141 atoms): 63 to 229 s each on 8 vCPUs (AMD EPYC, Intel Xeon).", "search for the step's paths with the learned potential PET-MAD and D3(BJ), 2 runs (127 atoms): 4,435 to 8,065 s each on 16 vCPUs (AMD EPYC).", "searches for saddles and their ends with a learned potential, and not DFT, 6 runs (127 atoms): 36 to 338 s each on one shared H100.", "single points of a molecule or a capped cluster in HSE06-D3(BJ), ωB97M-V, r²SCAN+rVV10, in a triple-zeta basis, in PySCF, 5 runs (13 to 27 atoms): 43 to 230 s each on 8 vCPUs (Intel Xeon).", "CCSD(T) of a molecule or a capped cluster in a triple-zeta basis, with MP2 in a quadruple-zeta one, in PySCF, 3 runs (27 atoms): 1,408 to 1,804 s each on 16 vCPUs (AMD EPYC, Intel Xeon).", "CCSD(T) of a molecule or a capped cluster in a triple-zeta basis, with MP2 in a quadruple-zeta one, in PySCF, 2 runs (13 to 14 atoms): 38 to 88 s each on 8 vCPUs (Intel Xeon)."]}